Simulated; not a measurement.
{"formula": "ZnGa5Sn", "space_group": "P4/mmm", "property": "relaxed structure and formation energy", "method": {"name": "r²SCAN", "program": "dft", "known_error": "On alloys and other crystals with few anions or none in our tests, it missed measured formation enthalpies by 0.05 eV per atom and volumes by 1.5% on average. Its competing phases and elements may have used any of our builds. Put on one zero, their energies agreed within 0.13 meV per atom in nine of ten, but about one magnetic run in fifty ended in another state."}, "notes": ["A learned potential took the relaxation's first steps, and DFT finished it. No distortion of lower symmetry was looked for, except any that an order of spins or orbitals brings, so the crystal may be unstable against one.", "The values with spin–orbit coupling rest on a further run, with no atom moved. All the others leave it out.", "The hull is built from a list of measured and predicted phases of these elements, in the same method. Most of those were relaxed by a learned potential and then loosely by DFT, which in a few left the potential's cell as it was.", "The states at the Fermi level are averaged over about 0.1 eV.", "A label such as Ga1 counts that element's sites, in the structure's order.", "The formation energy is relative to hcp Zn, α-Ga and grey Sn.", "Our list of phases has no other structure of this formula, so none was compared.", "r²SCAN puts grey tin, the reference for Sn, about 0.1 eV per atom too far below white tin, the metal (against the real difference in Mehl et al., arXiv:2010.07168). So a metal's formation energy can be about 0.1 eV too high for each Sn atom, as our fit to measured intermetallics also finds, with a wide scatter. That changes its energy above the hull only where elemental Sn is a competing phase."], "structure": {"cell": {"a": 4.081, "c": 8.223}, "sites": [["Zn", "1a", 0, 0, 0], ["Ga", "1c", 0.5, 0.5, 0], ["Ga", "4i", 0, 0.5, 0.2409], ["Sn", "1d", 0.5, 0.5, 0.5]], "relaxed_in": "r²SCAN", "before_relaxation": {"source": "a calculated one from the Alexandria database", "space_group": "P4/mmm", "cell": {"a": 4.159, "c": 8.306}, "sites": [["Zn", "1a", 0, 0, 0], ["Ga", "1c", 0.5, 0.5, 0], ["Ga", "4i", 0, 0.5, 0.2426], ["Sn", "1d", 0.5, 0.5, 0.5]]}}, "values": {"formation_energy_eV_per_atom": 0.14, "energy_above_hull_meV_per_atom": 140, "cohesive_energy_eV_per_atom": 2.56, "band_gap_eV": 0.0, "states_at_fermi_level_per_eV_per_atom": 0.36, "unenhanced_sommerfeld_coefficient_mJ_per_K2_per_mol_of_atoms": 0.86, "density_g_per_cm3": 6.46, "volume_Å3_per_atom": 19.56, "magnetic_order": "none", "formation_energy_with_spin_orbit_eV_per_atom": 0.142, "band_gap_with_spin_orbit_eV": 0.0, "states_at_fermi_level_with_spin_orbit_per_eV_per_atom": 0.37, "dimensions_of_bonding": 3, "is_polar": false, "nearest_neighbours_Å": {"Ga–Ga": 2.84, "Zn–Ga": 2.84, "Ga–Sn": 2.95}, "neighbours": {"Zn": "12 Ga (8 at 2.84 and 4 at 2.89 Å) [cuboctahedron]", "Ga1": "8 Ga at 2.84 Å and 4 Zn at 2.89 Å [cuboctahedron]", "Ga2": "2 Zn at 2.84 Å, 6 Ga (2 at 2.84 and 4 at 2.89 Å) and 2 Sn at 2.95 Å", "Sn": "8 Ga at 2.95 Å"}, "lowest_mixture_of_other_formulas": [{"formula": "Ga", "share_of_atoms": 0.714}, {"formula": "Sn", "share_of_atoms": 0.143}, {"formula": "Zn", "share_of_atoms": 0.143}], "energy_above_that_mixture_meV_per_atom": 140}, "notes_on_the_results": {"notes": ["No moments survive from a start with parallel spins."]}, "run_times": {"relaxation_and_ground_state": ["The learned potential PET-MAD, first guess at the structure, which DFT may not use (7 atoms): 13 s on 4 vCPUs (Intel Xeon).", "r²SCAN single point, 4 runs (7 atoms): from 6 s (216 k-points, light settings) to 13 s (648 k-points) on 4 vCPUs (AMD EPYC), summing to 38 s.", "r²SCAN relaxation (7 atoms, 294 k-points, 4 steps): 10 s on 4 vCPUs (AMD EPYC).", "r²SCAN single point with band energies (7 atoms, 384 k-points, bands at 160 k-points): 15 s on 4 vCPUs (AMD EPYC).", "r²SCAN single point with density of states (7 atoms, 128 k-points, 1,024-point k-mesh for the density of states): 13 s on 4 vCPUs (AMD EPYC).", "r²SCAN+SOC single point with density of states (7 atoms, 128 k-points, 1,024-point k-mesh for the density of states): 15 s on 16 vCPUs (AMD EPYC).", "Together these used 9.9 vCPU-minutes."]}}